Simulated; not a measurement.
{"formula": "BiFe(SeO3)3", "space_group": "P2_12_12_1", "property": "band gap and magnetic moments under pressure", "method": {"name": "r²SCAN+U (U = 2.5 eV on Fe), from cells of slightly less and more volume with the shape and atoms relaxed, at 0 K", "program": "dft", "known_error": "In our tests of r²SCAN on nine mostly stiff crystals without moments, the gap's dE/d ln V was on average 1.0 eV from the measured one and its dE/dP 7 meV per GPa, though a soft crystal's error per GPa can be many times that, and those tests say nothing of a magnet's slopes."}, "notes": ["The slopes leave out spin–orbit coupling, which can change them.", "The remaining notes are on the crystal's structure and ground state.", "In our tests on oxides, the gap in r²SCAN with a U missed measured ones by 0.5 eV on average, and was about as often too wide as too narrow.", "r²SCAN+U can choose the wrong magnetic order, or give one to a crystal that really has none."], "caution": "Some of these results are doubtful; see the notes after them.", "structure": {"cell": {"a": 7.634, "b": 8.765, "c": 12.76}, "sites": [["Bi", "4a", 0.2158, 0.2091, 0.4701], ["Fe", "4a", 0.2473, 0.7758, 0.6705], ["Se", "4a", 0.0649, 0.4488, 0.6754], ["Se", "4a", 0.0748, 0.9014, 0.2226], ["Se", "4a", 0.0912, 0.4091, 0.9567], ["O", "4a", 0.0355, 0.6393, 0.6703], ["O", "4a", 0.0462, 0.3974, 0.5445], ["O", "4a", 0.0572, 0.0754, 0.1657], ["O", "4a", 0.0839, 0.6066, 0.9559], ["O", "4a", 0.1228, 0.3787, 0.0859], ["O", "4a", 0.1304, 0.8898, 0.5526], ["O", "4a", 0.1369, 0.338, 0.2973], ["O", "4a", 0.144, 0.8976, 0.7904], ["O", "4a", 0.1786, 0.7918, 0.1314]], "relaxed_in": "r²SCAN+U (U = 2.5 eV on Fe)", "starting_structure": "a calculated one from the Materials Project"}, "values": {"gap_slope_with_pressure_meV_per_GPa": 22.5, "gap_slope_with_log_volume_eV": -0.99, "least_direct_gap_slope_with_log_volume_eV": -0.65, "log_moment_slope_with_log_volume": -0.01, "hydrostatic_bulk_modulus_GPa": 44.2}, "ground_state": {"method": "r²SCAN+U", "program": "dft", "energy_above_hull_meV_per_atom": 0, "band_gap_eV": 2.72, "band_gap_with_spin_orbit_eV": 2.69, "magnetic_order": "antiferromagnetic"}, "notes_on_the_results": {"notes": ["With 2% less and more volume (steps of 0.02 in ln V), and the shape and atoms relaxed, in the same magnetic order, the pressure changes by +0.93 and −0.84 GPa, which is a bulk modulus of 44.2 GPa. Each 1% of volume changes a by 0.24%, b by 0.27% and c by 0.49%.", "The r²SCAN+U gap changes by +19 meV when squeezed and by −20 meV when stretched, so dE/d ln V is −0.99 eV and dE/dP is 22.5 meV per GPa.", "The least direct gap changes by +11 meV when squeezed and by −15 meV when stretched, so its dE/d ln V is −0.65 eV and its dE/dP is 14.7 meV per GPa.", "The integral of the spin density's size, which is 0.35 μB per atom, changes by +0.01% when squeezed and by −0.02% when stretched, so d ln m/d ln V is −0.01.", "A slope of under 1 eV in the volume is within the method's error, so even its sign is unsure."]}, "run_times": {"this_property": ["r²SCAN+U relaxation in a fixed cell, 6 runs (56 atoms, 48 k-points, spin-polarised): from 4.8 min (5 steps) to 7.6 min (7 steps) on 16 vCPUs, summing to 37 min.", "r²SCAN+U single point with band energies, 3 runs (56 atoms, 48 k-points, bands at 23 k-points, spin-polarised): 1.9 to 2.6 min each on 16 vCPUs, summing to 7.1 min.", "Together these used 12 vCPU-hours."]}}